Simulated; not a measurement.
{"formula": "K3OBr", "space_group": "P4/mbm", "property": "relaxed structure and formation energy", "method": {"name": "r²SCAN+rVV10", "program": "dft"}, "notes": ["The hull is built from a list of measured and predicted phases of these elements, in the same method. Most of those were relaxed by a learned potential and then loosely by DFT, which in a few left the potential's cell as it was.", "A label such as K1 counts that element's sites, in the structure's order.", "The formation energy is relative to bcc K, O₂ molecules and solid Br₂.", "The gap in r²SCAN+rVV10 is typically 20 to 30% too narrow, by our tests."], "caution": "Some of these results are doubtful; see the notes after them.", "values": {"formation_energy_eV_per_atom": -1.522, "energy_above_hull_meV_per_atom": 3, "cohesive_energy_eV_per_atom": 2.94, "band_gap_eV": 1.34, "gap_is_direct": true, "least_direct_gap_eV": 1.34, "density_g_per_cm3": 2.59, "volume_Å3_per_atom": 27.29, "magnetic_order": "none", "dimensions_of_bonding": 3, "is_polar": false, "nearest_neighbours_Å": {"K–O": 2.58, "K–Br": 3.47}, "neighbours": {"K1": "2 O at 2.59 Å (180° apart) and 4 Br at 3.63 Å [KO₂Br₄ octahedron]", "K2": "2 O at 2.58 Å (169° apart), 4 Br (2 at 3.47 and 2 at 3.83 Å) and 8 K at 3.65 Å [KO₂Br₄ octahedron, uneven bonds, angles 85 to 97°]", "O": "6 K (4 at 2.58 and 2 at 2.59 Å)", "Br": "12 K (4 at 3.47, 4 at 3.63 and 4 at 3.83 Å)"}, "lowest_mixture_of_other_formulas": [{"formula": "K6OBr4", "space_group": "R-3c", "share_of_atoms": 0.55, "formation_energy_eV_per_atom": -1.779, "structure_is_by_analogy": true}, {"formula": "K2O", "space_group": "Fm-3m", "share_of_atoms": 0.45, "formation_energy_eV_per_atom": -1.214, "structure_is_from": "the Materials Project"}], "energy_above_that_mixture_meV_per_atom": 3}, "structure": {"cell": {"a": 7.261, "c": 5.176}, "sites": [["K", "2a", 0, 0, 0], ["K", "4h", 0.2249, 0.7249, 0.5], ["O", "2b", 0, 0, 0.5], ["Br", "2d", 0, 0.5, 0]], "relaxed_in": "r²SCAN+rVV10", "before_relaxation": {"source": "a calculated one from the Alexandria database", "space_group": "P4/mbm", "cell": {"a": 7.431, "c": 5.309}, "sites": [["K", "2a", 0, 0, 0], ["K", "4h", 0.2184, 0.7184, 0.5], ["O", "2b", 0, 0, 0.5], ["Br", "2d", 0, 0.5, 0]]}}, "notes_on_the_results": {"notes": ["DFT reaches this structure both by itself and after a learned potential has taken the relaxation's first steps. No distortion of lower symmetry was looked for, except any that an order of spins or orbitals brings, so the crystal may be unstable against one.", "Another structure of this formula, one from the Materials Project in space group Pm-3m, is level with the crystal, and has nearly the same volume.", "No moments survive from a start with parallel spins.", "The band gap is direct, at Γ."], "on_the_method": {"known_error": "On compounds with a large volume per atom in our tests, it missed measured formation enthalpies by 0.06 eV per atom and volumes by 1.7% on average. Its competing phases and elements may have used any of our builds. Put on one zero, their energies agreed within 0.13 meV per atom in nine of ten, but about one magnetic run in fifty ended in another state."}}, "run_times": {"relaxation_and_ground_state": ["The learned potential PET-MAD, first guess at the structure, which DFT may not use (10 atoms): 12 s on 4 vCPUs (AMD EPYC).", "r²SCAN+rVV10 single point, 3 runs (10 atoms): from 15 s to 16 s (both of those: 45 k-points, spin-polarised) on 4 vCPUs (Intel Xeon), summing to 46 s.", "r²SCAN+rVV10 relaxation, 2 runs (10 atoms): 12 s (24 k-points, 4 steps) and 22 s (45 k-points, 6 steps) on 4 vCPUs (Intel Xeon).", "r²SCAN+rVV10 single point with band energies, 2 runs (10 atoms, 48 k-points): 8 s (bands at 3 k-points) and 16 s (bands at 43 k-points) on 4 vCPUs (Intel Xeon).", "Together these used 7.7 vCPU-minutes."]}}